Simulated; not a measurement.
{"formula": "Hf4GaP", "space_group": "P4/mcc", "property": "orbital make-up of the electronic states", "method": {"name": "r²SCAN, with Löwdin's projections of the states", "program": "our DFT code", "known_error": "In our tests on 61 crystals, our DFT code and VASP agreed within 0.05 eV on a centre and 1 point on a share nine times in ten, but another choice of orbitals often changes a share by 10 to 60% of itself, and typically moves a centre by 0.1 eV, or by 0.3 for an early metal's d and 0.7 for a metal's p."}, "notes": ["Our DFT code projects the states on free atoms' orbitals, made orthogonal by Löwdin's method, and our own script averages over energy, so counts and shares are approximate.", "A shell's centre is the mean energy of the middle 80% of its filled states, over all its element's atoms, and its marks are the means around their 10% and 90% points. Its count includes its share of the bonds, so a formally empty shell has one too.", "Energies are from the Fermi level, and states are counted down to −17 eV. A shell may have gaps between its marks, so its centre is a mean and needn't be a level. Weight in a distant band can pull a mark far out, and the centre too.", "Densities of states are of both spins, and are converged to about 5%, except beside narrow peaks and in dips. Those at the Fermi level are averaged over about 0.1 eV, so beside a steep edge they take in its tail.", "The rest of the states lies in shells that aren't named, such as most elements' outer s, or in no orbital, as between the atoms. Most metals' empty p shells aren't projected on, so their neighbours' counts and shares take in part of that weight.", "These states are calculated without spin–orbit coupling, which would split Hf 5d."], "structure": {"cell": {"a": 6.514, "c": 5.243}, "sites": [["Hf", "8m", 0.1619, 0.3491, 0], ["Ga", "2a", 0, 0, 0.25], ["P", "2c", 0.5, 0.5, 0.25]], "relaxed_in": "r²SCAN", "starting_structure": "a calculated one, made by putting other elements into a structure from the Materials Project or the Crystallography Open Database and relaxing it with the learned potential PET-OMat"}, "values": {"filled_shells": {"Hf 5d": {"electrons_per_atom": 3.1, "centre_eV": -1.69, "lower_mark_eV": -5.5, "upper_mark_eV": -0.4}, "Ga 4s": {"electrons_per_atom": 1.0, "centre_eV": -6.79, "lower_mark_eV": -8.8, "upper_mark_eV": -2.7}, "Ga 4p": {"electrons_per_atom": 2.5, "centre_eV": -2.59, "lower_mark_eV": -6.4, "upper_mark_eV": -0.6}, "P 3p": {"electrons_per_atom": 3.6, "centre_eV": -4.6, "lower_mark_eV": -7.3, "upper_mark_eV": -2.0}}, "states_at_the_fermi_level_per_eV_per_atom": 0.36, "mean_states_per_eV_per_atom_in_ranges_from_the_fermi_level": {"−1.5 to 0 eV": 1.01, "−0.3 to 0 eV": 0.52, "0 to 0.3 eV": 0.3, "0 to 1.5 eV": 0.44}, "shares_at_the_fermi_level_percent": {"Hf 5d": 78, "Ga 4p": 8, "P 3p": 4, "Ga 4s": 1, "the rest": 10}, "states_at_the_fermi_level_per_eV_per_atom_of_its_element": {"Hf 5d": 0.42, "Ga 4s": 0.012, "Ga 4p": 0.18, "P 3p": 0.076}}, "ground_state": {"method": "r²SCAN", "program": "our DFT code", "energy_above_hull_meV_per_atom": 30, "magnetic_order": "none"}, "notes_on_the_results": {"notes": ["Within 1.5 eV of the Fermi level the density of states, per eV and atom and averaged over about 0.1 eV, is highest (1.58) at −0.75 eV. It stays above half of that from −1.48 to −0.33 eV. Within 1.5 eV of the Fermi level it is lowest (0.29) at +0.30 eV.", "The remaining notes are on the crystal's structure and ground state.", "The crystal lies 30 meV per atom above another structure of this formula, one built by analogy with a form of Hf₄GaGe, in space group I422."]}, "run_times": {"this_property": ["Our DFT code, r²SCAN single point with density of states (12 atoms, 252 k-points, 1,300-point k-mesh for the density of states): 50 s on 16 vCPUs (Intel Xeon)."]}}